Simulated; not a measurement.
{"formula": "ScSeS", "space_group": "C2/m", "property": "spin–orbit splittings at the band edges", "method": {"name": "r²SCAN with spin–orbit coupling", "program": "dft", "known_error": "In our tests on 11 semiconductors with no atom heavier than tellurium, r²SCAN's split-off energies were typically 5% under the measured ones (in Carrier and Wei, arXiv:cond-mat/0403409), while its gaps are usually too narrow, and its spin splittings have had only one test against measurement (Sakano et al., arXiv:1205.3005)."}, "notes": ["The bands, and so the gap, were made self-consistent with spin–orbit coupling, with no atom moved.", "The crystal has an inversion, which with time reversal keeps every level twofold, so no band's spins are split.", "Coordinates of k are in the reciprocal axes of the conventional cell."], "caution": "The crystal's structure or ground state is in some doubt; see the notes after the results.", "values": {"r²SCAN_gap_without_the_coupling_eV": 0.36, "r²SCAN_gap_with_the_coupling_eV": 0.35, "valence_top_at": "zone-boundary point k = (1, 0, 0)", "conduction_bottom_at": "near k = (0, 0.31, 0)", "valence_spin_splitting_meV": 0, "valence_spin_splitting_coefficient_α_eV_Å": 0, "conduction_spin_splitting_meV": 0, "conduction_spin_splitting_coefficient_α_eV_Å": 0}, "structure": {"cell": {"a": 13.991, "b": 3.818, "c": 5.153, "beta": 98.12}, "sites": [["Sc", "4i", 0.1779, 0, 0.222], ["Se", "4i", 0.4622, 0, 0.7792], ["S", "4i", 0.1944, 0, 0.729]], "relaxed_in": "r²SCAN", "starting_structure": "a calculated one from the Alexandria database"}, "ground_state": {"method": "r²SCAN", "program": "dft", "energy_above_hull_meV_per_atom": 63, "magnetic_order": "none"}, "notes_on_the_results": {"notes": ["Without the coupling, neither edge is a threefold level that lies clear of the other bands, so no split-off energy is given.", "The remaining notes are on the crystal's structure and ground state.", "In r²SCAN, a gap as narrow as this crystal's is often half the real one, or less."]}, "run_times": {"this_property": ["r²SCAN+SOC single point with band energies (6 atoms, 120 k-points, with a search for the band edges over many further k-points): 8 s on 16 vCPUs (AMD EPYC)."]}}